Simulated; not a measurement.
{"formula": "Ba2Tb2Mn4O11", "space_group": "Ibam", "property": "altermagnetism and spin splitting", "method": {"name": "r²SCAN+U (U = 1.7 eV on Mn)", "program": "our DFT code", "known_error": "Its classing of a given order agreed with a second analysis for all 137 antiferromagnets in our tests, and r²SCAN overstated the largest splitting by 40% in the one metal that we set against photoemission (Yang et al., arXiv:2405.12575)."}, "notes": ["These values belong to the calculated collinear order, which may well not be the real one, and another order would have others.", "The class leaves out the moments of the 4f electrons that are held in the core, and so holds only while those have no order of their own.", "The remaining notes are on the crystal's structure and ground state.", "Tb is calculated as trivalent, with its 4f electrons held in the core, so their moment and levels are left out. Its PAW file is pslibrary's, regenerated with an added f projector that was set by agreement with VASP.", "Tb's filled 4f level can really lie above the anions' bands, and narrow the gap greatly.", "In our tests on oxides, the gap in r²SCAN with a U missed measured ones by 0.5 eV on average, and was about as often too wide as too narrow.", "r²SCAN+U can choose the wrong magnetic order, or give one to a crystal that really has none."], "values": {"is_altermagnet_without_4f_moments": true, "largest_spin_moment_within_a_sphere_without_4f_moments_μB": 3.26, "wave_type": "d", "mean_splitting_in_the_top_1_eV_of_filled_states_eV": 0.009, "mean_splitting_in_the_bottom_1_eV_of_empty_states_eV": 0.012, "largest_splitting_in_those_filled_states_eV": 0.033, "is_clearly_below_other_sorts_of_order": false, "best_other_order_less_best_altermagnet_meV_per_magnetic_atom": null}, "structure": {"cell": {"a": 8.189, "b": 15.297, "c": 7.551}, "sites": [["Ba", "8j", 0.2482, 0.2481, 0], ["Tb", "8j", 0.2243, 0.9948, 0], ["Mn", "8g", 0, 0.1248, 0.25], ["Mn", "8g", 0, 0.3881, 0.25], ["O", "4a", 0, 0, 0.25], ["O", "8g", 0, 0.2481, 0.25], ["O", "8j", 0.0276, 0.8837, 0], ["O", "8j", 0.0432, 0.4062, 0], ["O", "16k", 0.2294, 0.4007, 0.2825]], "relaxed_in": "r²SCAN+U (U = 1.7 eV on Mn)", "starting_structure": "a calculated one from the Materials Project"}, "ground_state": {"method": "r²SCAN+U", "program": "our DFT code", "energy_above_hull_meV_per_atom": 3, "magnetic_order_without_4f_moments": "antiferromagnetic"}, "notes_on_the_results": {"notes": ["In the calculated order, spins are opposed in all of the Mn2–Mn2 pairs at 3.42 Å and in all of the Mn1–Mn1 pairs at 3.78 Å. An element's sites are numbered as they come in the structure. The real crystal's pattern can be another.", "It is an altermagnet, of d-wave type. No translation or inversion takes one spin's atoms to the other's, but a twofold rotation does. So the two spins' bands are split, with a sign that changes across two surfaces through Γ. Of the orders that were searched, the best that isn't an altermagnet came out no higher than it. That compares the best order of each sort on the structure and k-points of the search's rougher runs, and so leaves out what each gains by relaxing. An order that alternates from cell to cell is no altermagnet. For each of the 4 distinct ways to double the cell, the one that is most like this order was also run, with no atom moved from this order's own relaxed structure. The lowest of those, which alternates across the (110) planes, lies 8.8 meV per Mn higher.", "The splittings leave out spin–orbit coupling, and are between each band and the same band of the other spin at its k-point. A mean splitting is over a mesh of 251 k-points that is skewed to keep off the planes where symmetry allows no splitting. The largest splitting found in the top 1 eV of the filled states is 0.033 eV, between −0.45 and −0.41 eV from the valence top, at a point near k = (0.2, 0, 0.56). Bands are paired in order of energy, which understates a splitting where they cross. Here k is in the reciprocal axes of the conventional cell."]}, "run_times": {"this_property": ["Our DFT code, r²SCAN+U single point with band energies (38 atoms, 96 k-points, bands at 125 k-points, spin-polarised): 2.0 min on 16 vCPUs (AMD EPYC).", "Our DFT code, r²SCAN+U single point, 5 runs (spin-polarised): from 37 s (38 atoms, 4×4×4 k-mesh) to 2.1 min (76 atoms, 32 k-points) on 16 vCPUs (AMD EPYC), summing to 7.3 min.", "Together these used 2.5 vCPU-hours."]}}